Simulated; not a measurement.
{"formula": "BaGaAlTe4", "space_group": "P4/nbm", "property": "point defect", "of": {"defect": "K on Ba's site"}, "method": {"name": "r²SCAN+rVV10 supercell at one k-point, searched from several starting structures in PBEsol, corrected for its size, and set against HSE06's band edges", "program": "VASP 6.6.1, with our DFT code for the band edges and the permittivity, and pydefect 0.10.1 for the correction", "known_error": "Twenty-four acceptors' levels were 0.26 eV from measured ones on average, and mostly too deep; formation energies were 0.5 eV off for Schottky and Frenkel pairs, nearly all in halides, and a like calculation of neutral oxygen vacancies was 0.8 eV off."}, "notes": ["Charges from +1 to −1 were calculated, in a supercell of 56 atoms whose images lie 13.4 Å apart. There, at one mean-value k-point, away from Γ, VASP relaxed eight defect structures with PBEsol, and then, with r²SCAN+rVV10, the best at each charge that the defect held. A relaxation stops, often at its first step in the second functional, once it is predicted to gain under 4 meV more in the first or 8 meV in the second, and that gain is counted. One that runs out of steps may have up to 50 meV left. The size correction (after Kumagai and Oba) uses a static permittivity of 9.3 to 11.8 by axis.", "Only the nearest neighbours are listed, so longer bonds may be left out.", "The remaining notes are on the crystal's structure and ground state.", "The gap in r²SCAN+rVV10 is typically 20 to 30% too narrow, by our tests.", "With spin–orbit coupling a gap in r²SCAN+rVV10 is usually too narrow, so it needn't be nearer the real one than the gap without."], "values": {"host_band_gap_eV": 1.67, "stable_charges": [0, -1], "transition_levels": [{"charges": "0/-1", "above_valence_band_eV": 0.07, "below_conduction_band_eV": 1.59, "kind": "shallow acceptor"}], "formation_energy_with_fermi_level_at_valence_band_top_eV": {"0": 0.97, "-1": 1.04}, "formation_energy_with_fermi_level_in_mid_gap_eV": 0.21, "growth_for_these_energies": {"favours_the_defect": "most", "chemical_potentials_from_elements_at_0_K_eV": {"K": -2.37, "Ba": -4.56}, "in_equilibrium_with": ["solid Ga₂Te₅ from the Materials Project", "solid Ga₂Te₃ from the Materials Project", "solid KAlTe₂ from the Materials Project"]}}, "structure": {"origin_choice": 2, "cell": {"a": 8.511, "c": 6.724}, "sites": [["Ba", "2a", 0.25, 0.25, 0], ["Ga", "2c", 0.75, 0.25, 0], ["Al", "2d", 0.75, 0.25, 0.5], ["Te", "8m", 0.0812, 0.9188, 0.2525]], "relaxed_in": "r²SCAN+rVV10", "starting_structure": "a calculated one, made by putting other elements into a structure from the Materials Project or the Crystallography Open Database and relaxing it with the learned potential PET-OMat"}, "ground_state": {"method": "r²SCAN+rVV10", "program": "our DFT code", "energy_above_hull_meV_per_atom": 0, "magnetic_order": "none"}, "notes_on_the_results": {"notes": ["Aligned by the mean electrostatic potential, HSE06's valence-band top lies 0.20 eV below r²SCAN+rVV10's, and its conduction-band bottom 0.17 eV above r²SCAN+rVV10's, whose gap is 1.29 eV with the supercell's settings. These values leave out spin–orbit coupling, which narrows the ground state's gap by 0.25 eV. Unless it is said below, a deep level stays put while those edges move, so its depth changes by that edge's shift.", "The level (0/−1) is shallow: no deeper state of its hole was found by a search that began in PBEsol, and a hydrogen-like model with a calculated band mass of 0.56 free-electron masses binds it by roughly 0.074 eV.", "At a charge of −1, it has 8 Te at 3.58 Å and 4 Ga at 4.24 Å, where Ba had 8 Te at 3.59 Å and 4 Ga at 4.26 Å.", "With the Fermi level less than 0.62 eV below the conduction-band bottom its energy is below zero, so it would form until it had pushed the Fermi level back."]}, "run_times": {"this_property": ["Our DFT code, r²SCAN single point, 2 runs (14 atoms): 13 s (24 k-points) and 21 s (72 k-points) on 4 vCPUs (AMD EPYC).", "Our DFT code, r²SCAN single point with band energies (14 atoms, 24 k-points, bands at 34 k-points): 16 s on 16 vCPUs (AMD EPYC).", "Our DFT code, r²SCAN single point with band energies, 2 runs (14 atoms, 24 k-points): 19 s (bands at 11 k-points) and 19 s (bands at 8 k-points) on 4 vCPUs (AMD EPYC).", "Our DFT code, HSE06 single point with band energies (14 atoms, 36 k-points, bands at 1 k-point): 3.0 min on 16 vCPUs (AMD EPYC).", "Our DFT code, r²SCAN single point with band energies (14 atoms, 54 k-points, bands at 4 k-points): 16 s on 4 vCPUs (AMD EPYC).", "Our DFT code, r²SCAN DFPT Γ-point phonons, permittivity and Born charges with their ground state (14 atoms, 54 k-points, further k-points of its own for the field's response): 78 s on 16 vCPUs (AMD EPYC).", "pydefect, finite-size charge corrections, 8 runs: 2 to 3 s each on 4 vCPUs, summing to 21 s.", "Its runs, timed or not, include those on the perfect crystal, and any on an element, but not those behind its hull of competing phases."]}}